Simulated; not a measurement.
{"formula": "Y8CuAl3", "space_group": "P6_3mc", "property": "surface energy and work function", "of": {"face": "(1 0 -1 0)", "terminations": ["2 Y, with Y at 0.48 Å beneath it as cut", "Y, with Y2Al2 at 1.03 Å beneath it as cut"]}, "method": {"name": "r²SCAN on a slab", "program": "dft", "known_error": "In our r²SCAN tests, work functions were 0.2 eV too low on average and up to 0.7 (37 faces of 16 crystals), and five elements' mean surface energies within 21% of measurement; compounds' are untested."}, "notes": ["The surface stress is rough: in our test on one face of a metal, it went from 0.8 to 1.9 N/m with the mesh and the thickness.", "The cut breaks 19.9 Y–Al (3.03 to 3.74 Å) and 19.9 Y–Y (3.47 to 3.60 Å) bonds per nm², for the two new faces together.", "The slab's two sides differ, so its energy and stress are their means, and any pair of numbers is in the order of the terminations.", "The slab is bare and stoichiometric. A learned potential (PET-OMat) chose its cut and starting positions, from which r²SCAN relaxed it, with its middle held. A reconstruction may have been missed, and no other thickness was tried."], "structure": {"cell": {"a": 10.379, "c": 6.778}, "sites": [["Y", "2a", 0, 0, 0], ["Y", "2b", "1/3", "2/3", 0.1171], ["Y", "6c", 0.1717, 0.8283, 0.7655], ["Y", "6c", 0.473, 0.527, 0.4797], ["Cu", "2b", "1/3", "2/3", 0.7131], ["Al", "6c", 0.1647, 0.8353, 0.246]], "relaxed_in": "r²SCAN", "starting_structure": "a guess, made by putting other elements into another crystal's structure, and relaxing or resizing it with learned potentials", "slab": {"atoms": 48, "thickness_A": 18.0, "surface_cell": {"a": 6.78, "b": 10.38, "gamma": 90.0}}}, "values": {"mean_surface_energy_J_per_m2": 1.27, "work_function_eV": [3.0, 3.04], "mean_tensile_surface_stress_averaged_over_directions_N_per_m": 0.8, "outer_atoms_move_out_from_slab_middle_A": [{"Y": -0.34}, {"Y": -0.22}]}, "ground_state": {"method": "r²SCAN", "program": "dft", "energy_above_hull_meV_per_atom": 3, "magnetic_order": "none"}, "notes_on_the_results": {"notes": ["Another cut of this face gives 1.24 J/m²."]}, "run_times": {"this_property": ["The learned potential PET-OMat, first guess at the structure, which DFT may not use (24 atoms): 6 s on 4 vCPUs (AMD EPYC).", "The learned potential PET-OMat, screening and relaxations of candidate slabs, 3 runs (at most 96 atoms): from 79 s (1 face) to 4.3 min (11 faces) on 16 vCPUs, summing to 8.0 min.", "r²SCAN relaxation in a fixed cell, 6 runs (cell with vacuum): from 52 s (48 atoms, 16 k-points, 6 steps) to 12 min (96 atoms, 12 k-points, 6 steps) on 16 vCPUs, summing to 30 min.", "r²SCAN single point, 11 runs: from 24 s (24 atoms, 360 k-points) to 5.1 min (96 atoms, 24 k-points, cell with vacuum) on 16 vCPUs, summing to 22 min.", "Together these used 16 vCPU-hours.", "These runs were for 6 cuts of its faces together."]}}